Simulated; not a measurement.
{"formula": "Tl2MnScO6", "space_group": "P1", "property": "altermagnetism and spin splitting", "method": {"name": "r²SCAN", "program": "dft", "known_error": "Its classing of a given order agreed with a second analysis for all 137 antiferromagnets in our tests, so it is as sure as the calculated order and structure."}, "notes": ["These values belong to the calculated collinear order, which may well not be the real one, and another order would have others.", "The values leave out spin–orbit coupling.", "The remaining notes are on the crystal's structure and ground state.", "r²SCAN can choose the wrong magnetic order, or give one to a crystal that really has none."], "caution": "The crystal's structure or ground state is in some doubt; see the notes after the results.", "structure": {"cell": {"a": 5.365, "b": 5.503, "c": 5.568, "alpha": 61.94, "beta": 89.96, "gamma": 62.24}, "sites": [["Tl", "1a", 0, 0, 0], ["Tl", "1a", 0.4865, 1.0001, 0.5092], ["Mn", "1a", 0.267, 0.4589, 0.829], ["Sc", "1a", 0.7603, 0.4632, 0.3209], ["O", "1a", 0.0581, 0.3157, 0.1003], ["O", "1a", 0.1404, 0.317, 0.622], ["O", "1a", 0.4008, 0.5574, 0.075], ["O", "1a", 0.5049, 0.5607, 0.5955], ["O", "1a", 0.6484, 0.9385, 0.1277], ["O", "1a", 0.89, 0.9707, 0.6086]], "relaxed_in": "r²SCAN", "starting_structure": "a calculated one from the Alexandria database"}, "values": {"is_altermagnet": false, "largest_spin_moment_within_a_sphere_μB": 3.22}, "ground_state": {"method": "r²SCAN", "program": "dft", "energy_above_hull_meV_per_atom": 105, "magnetic_order": "antiferromagnetic"}, "notes_on_the_results": {"notes": ["In the calculated order, spins are parallel out to 5.36 Å, and opposed in all of the Mn–Mn pairs at 5.50 Å and in all at 5.57 Å. The real crystal's pattern can be another.", "It isn't an altermagnet, since a translation takes one spin's atoms to the other's, which makes the two spins' bands the same at every k-point. None of the orders that were searched is one.", "The remaining notes are on the crystal's structure and ground state.", "Without a U, the gap in r²SCAN of a compound with moments on an open d shell can be several times too narrow."]}}